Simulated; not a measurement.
{"series": "Wet etching by H₂SO₅, as an oxidant, with 3 further water molecules: Ge–GeH₃, with OH or GeH₃ on the centre", "what_changes": "the number of GeH₃ groups on the centre", "about": "These values are gathered from the members' own records, and the series may have further members that aren't given here. A pair of members is compared in the methods that have both. The methods disagree on it if two put it in opposite orders, each by more than any stated margin, and it's otherwise too close to tell if one is within that margin. Signs are counted likewise. A percentage is null where the mean size is within the margin. Agreement between methods doesn't show that they're right.", "quantities": [{"quantity": "the free-energy barrier at 25 °C, in kJ/mol, as the largest rise from the separate reactants, their complex or an intermediate", "methods_and_checks": ["Each cluster is a free molecule, whose name gives the bond that breaks after a dash, or as atoms 1 and 2 of its SMILES, and one step's rate isn't a film's etch rate. The functionals' values are def2-TZVPD single points by PySCF 2.15.1, in SMD water unless another continuum is named, on B3LYP-D4's structures, which a learned potential proposed, and with B3LYP-D4's vibrations. Any CCSD(T) is Psi4 1.11's DLPNO, with MP2's correction to the basis limit and ωB97M-V's solvation. The separate reactants are the cluster alone, and the etchant with its waters, each at 1 mol/L but for water, which is pure. Every method's barrier is along the path whose top is the lowest found by ωB97M-V, though it may start from a minimum beside that path, and every method's highest free energy is on that same path, which needn't be the lowest by the other methods. These calculations missed their check against measurements. ωB97M-V's barriers are 13 kJ/mol (17%) off on average for molecules in water, and order 49 of 53 clearly different pairs rightly, but its differences are about as far off as the measured ones are large. Against films' etch rates it's 27 kJ/mol (30%) off for Si, Ge and their compounds, and 44 (54%) too low for metals' oxides. It orders only 24 of 35 clear pairs of films rightly, and wrongly makes nitride faster than silica in dilute HF, and Ge slower than Si in H₂O₂.", "In our oxidations by peroxides, ωB97M-V is on average 14 kJ/mol (about 12% of the barrier) above CCSD(T) at 100 highest saddles whose O–O is over 1.7 Å, by up to 49, but on average level with it at 292 shorter ones. So a barrier with a long O–O is probably too high, and its choice between two mechanisms with unlike O–O lengths is unreliable.", "The products' complex is the lowest oxidised form that was found, which may lie further steps beyond the last saddle.", "The etchant's parts start together, and the cost of bringing them together from a dilute bath is left out."], "members": [{"member": "Ge(GeH₃)(OH)₂–GeH₃", "note": "Oxidation in several steps. Its zero leaves out the coming together of HSO₅⁻ and H₃O⁺ from a dilute bath, whose free energy is +20 kJ/mol by ωB97M-V at 1 mol/L, from three waters round each.", "ωB97M-V": 103.5, "PBE0-D3(BJ)": 88.4, "r²SCAN-D4": 59.5, "LC-ωPBE-D3(BJ)": 125.5, "ωB97M-V in C-PCM": 108.2}, {"member": "Ge(GeH₃)₂(OH)–GeH₃", "note": "Oxidation in one step. Its zero leaves out the coming together of HSO₅⁻ and H₃O⁺ from a dilute bath, whose free energy is +20 kJ/mol by ωB97M-V at 1 mol/L, from three waters round each. Its record lists a doubt.", "ωB97M-V": 107.7, "PBE0-D3(BJ)": 84.5, "r²SCAN-D4": 53.7, "LC-ωPBE-D3(BJ)": 129.1, "ωB97M-V in C-PCM": 117.9}, {"member": "Ge(GeH₃)₃–GeH₃", "note": "Oxidation in one step. Its zero leaves out the coming together of HSO₅⁻ and H₃O⁺ from a dilute bath, whose free energy is +20 kJ/mol by ωB97M-V at 1 mol/L, from three waters round each. Its record lists a doubt.", "ωB97M-V": 142.5, "PBE0-D3(BJ)": 124.6, "r²SCAN-D4": 95.8, "LC-ωPBE-D3(BJ)": 163.5, "ωB97M-V in C-PCM": 157.8}], "agreement": {"margin": 4.0, "all methods": {"on_each_member's_sign": {"agree": 3, "disagree": 0}, "on_each_pair's_order": {"agree": 2, "disagree": 1}}, "PBE0-D3(BJ) against ωB97M-V": {"on_each_member's_sign": {"agree": 3, "disagree": 0}, "on_each_pair's_order": {"agree": 2, "disagree": 0, "too_close_to_tell": 1}, "mean_difference": -18.7, "mean_absolute_difference_as_percent_of_the_mean_size": 15.9, "mean_absolute_difference_in_changes_between_members_as_percent_of_their_mean_size": 20.8}, "r²SCAN-D4 against ωB97M-V": {"on_each_member's_sign": {"agree": 3, "disagree": 0}, "on_each_pair's_order": {"agree": 2, "disagree": 1}, "mean_difference": -48.2, "mean_absolute_difference_as_percent_of_the_mean_size": 40.9, "mean_absolute_difference_in_changes_between_members_as_percent_of_their_mean_size": 25.6}, "LC-ωPBE-D3(BJ) against ωB97M-V": {"on_each_member's_sign": {"agree": 3, "disagree": 0}, "on_each_pair's_order": {"agree": 2, "disagree": 0, "too_close_to_tell": 1}, "mean_difference": 21.5, "mean_absolute_difference_as_percent_of_the_mean_size": 18.2, "mean_absolute_difference_in_changes_between_members_as_percent_of_their_mean_size": 2.6}, "ωB97M-V in C-PCM against ωB97M-V": {"on_each_member's_sign": {"agree": 3, "disagree": 0}, "on_each_pair's_order": {"agree": 3, "disagree": 0}, "mean_difference": 10.1, "mean_absolute_difference_as_percent_of_the_mean_size": 8.5, "mean_absolute_difference_in_changes_between_members_as_percent_of_their_mean_size": 27.2}}}, {"quantity": "the path's highest free energy above the separate reactants at 25 °C, in kJ/mol", "methods_and_checks": ["Each cluster is a free molecule, whose name gives the bond that breaks after a dash, or as atoms 1 and 2 of its SMILES, and one step's rate isn't a film's etch rate. The functionals' values are def2-TZVPD single points by PySCF 2.15.1, in SMD water unless another continuum is named, on B3LYP-D4's structures, which a learned potential proposed, and with B3LYP-D4's vibrations. Any CCSD(T) is Psi4 1.11's DLPNO, with MP2's correction to the basis limit and ωB97M-V's solvation. The separate reactants are the cluster alone, and the etchant with its waters, each at 1 mol/L but for water, which is pure. Every method's barrier is along the path whose top is the lowest found by ωB97M-V, though it may start from a minimum beside that path, and every method's highest free energy is on that same path, which needn't be the lowest by the other methods. These calculations missed their check against measurements. ωB97M-V's barriers are 13 kJ/mol (17%) off on average for molecules in water, and order 49 of 53 clearly different pairs rightly, but its differences are about as far off as the measured ones are large. Against films' etch rates it's 27 kJ/mol (30%) off for Si, Ge and their compounds, and 44 (54%) too low for metals' oxides. It orders only 24 of 35 clear pairs of films rightly, and wrongly makes nitride faster than silica in dilute HF, and Ge slower than Si in H₂O₂.", "In our oxidations by peroxides, ωB97M-V is on average 14 kJ/mol (about 12% of the barrier) above CCSD(T) at 100 highest saddles whose O–O is over 1.7 Å, by up to 49, but on average level with it at 292 shorter ones. So a barrier with a long O–O is probably too high, and its choice between two mechanisms with unlike O–O lengths is unreliable.", "The products' complex is the lowest oxidised form that was found, which may lie further steps beyond the last saddle.", "The etchant's parts start together, and the cost of bringing them together from a dilute bath is left out."], "members": [{"member": "Ge(GeH₃)(OH)₂–GeH₃", "ωB97M-V": 102.2, "PBE0-D3(BJ)": 83.3, "r²SCAN-D4": 57.2, "LC-ωPBE-D3(BJ)": 123.9, "ωB97M-V in C-PCM": 108.2}, {"member": "Ge(GeH₃)₂(OH)–GeH₃", "ωB97M-V": 107.7, "PBE0-D3(BJ)": 84.5, "r²SCAN-D4": 53.7, "LC-ωPBE-D3(BJ)": 129.1, "ωB97M-V in C-PCM": 117.9}, {"member": "Ge(GeH₃)₃–GeH₃", "ωB97M-V": 142.5, "PBE0-D3(BJ)": 124.6, "r²SCAN-D4": 95.8, "LC-ωPBE-D3(BJ)": 163.5, "ωB97M-V in C-PCM": 157.8}], "agreement": {"margin": 4.0, "all methods": {"on_each_member's_sign": {"agree": 3, "disagree": 0}, "on_each_pair's_order": {"agree": 2, "disagree": 0, "too_close_to_tell": 1}}, "PBE0-D3(BJ) against ωB97M-V": {"on_each_member's_sign": {"agree": 3, "disagree": 0}, "on_each_pair's_order": {"agree": 2, "disagree": 0, "too_close_to_tell": 1}, "mean_difference": -20.0, "mean_absolute_difference_as_percent_of_the_mean_size": 17.0, "mean_absolute_difference_in_changes_between_members_as_percent_of_their_mean_size": 13.2}, "r²SCAN-D4 against ωB97M-V": {"on_each_member's_sign": {"agree": 3, "disagree": 0}, "on_each_pair's_order": {"agree": 2, "disagree": 0, "too_close_to_tell": 1}, "mean_difference": -48.6, "mean_absolute_difference_as_percent_of_the_mean_size": 41.3, "mean_absolute_difference_in_changes_between_members_as_percent_of_their_mean_size": 22.3}, "LC-ωPBE-D3(BJ) against ωB97M-V": {"on_each_member's_sign": {"agree": 3, "disagree": 0}, "on_each_pair's_order": {"agree": 3, "disagree": 0}, "mean_difference": 21.4, "mean_absolute_difference_as_percent_of_the_mean_size": 18.2, "mean_absolute_difference_in_changes_between_members_as_percent_of_their_mean_size": 1.7}, "ωB97M-V in C-PCM against ωB97M-V": {"on_each_member's_sign": {"agree": 3, "disagree": 0}, "on_each_pair's_order": {"agree": 3, "disagree": 0}, "mean_difference": 10.5, "mean_absolute_difference_as_percent_of_the_mean_size": 8.9, "mean_absolute_difference_in_changes_between_members_as_percent_of_their_mean_size": 23.1}}}, {"quantity": "the free energy of the whole reaction with the neutral reagent, between separate molecules with no explicit water at 25 °C, in kJ/mol", "methods_and_checks": ["Each cluster is a free molecule, whose name gives the bond that breaks after a dash, or as atoms 1 and 2 of its SMILES, and one step's rate isn't a film's etch rate. The functionals' values are def2-TZVPD single points by PySCF 2.15.1, in SMD water unless another continuum is named, on B3LYP-D4's structures, which a learned potential proposed, and with B3LYP-D4's vibrations. Any CCSD(T) is Psi4 1.11's DLPNO, with MP2's correction to the basis limit and ωB97M-V's solvation. The separate reactants are the cluster alone, and the etchant with its waters, each at 1 mol/L but for water, which is pure.", "Against eight measured equilibria, ωB97M-V's net reactions are 28 kJ/mol (109%) too favourable for the four in which HF replaces a borate's OH, and 6 (47%) off on average for the rest."], "members": [{"member": "Ge(GeH₃)(OH)₂–GeH₃", "ωB97M-V": -400.3, "PBE0-D3(BJ)": -384.2, "r²SCAN-D4": -387.8, "LC-ωPBE-D3(BJ)": -402.7, "CCSD(T)": -405.6, "ωB97M-V in C-PCM": -395.3}, {"member": "Ge(GeH₃)₂(OH)–GeH₃", "ωB97M-V": -386.1, "PBE0-D3(BJ)": -368.3, "r²SCAN-D4": -371.7, "LC-ωPBE-D3(BJ)": -387.2, "CCSD(T)": -388.6, "ωB97M-V in C-PCM": -379.7}, {"member": "Ge(GeH₃)₃–GeH₃", "ωB97M-V": -351.1, "PBE0-D3(BJ)": -334.4, "r²SCAN-D4": -337.7, "LC-ωPBE-D3(BJ)": -351.3, "ωB97M-V in C-PCM": -343.7}], "agreement": {"margin": 4.0, "all methods": {"on_each_member's_sign": {"agree": 3, "disagree": 0}, "on_each_pair's_order": {"agree": 3, "disagree": 0}}, "PBE0-D3(BJ) against ωB97M-V": {"on_each_member's_sign": {"agree": 3, "disagree": 0}, "on_each_pair's_order": {"agree": 3, "disagree": 0}, "mean_difference": 16.9, "mean_absolute_difference_as_percent_of_the_mean_size": 4.4, "mean_absolute_difference_in_changes_between_members_as_percent_of_their_mean_size": 3.5}, "r²SCAN-D4 against ωB97M-V": {"on_each_member's_sign": {"agree": 3, "disagree": 0}, "on_each_pair's_order": {"agree": 3, "disagree": 0}, "mean_difference": 13.4, "mean_absolute_difference_as_percent_of_the_mean_size": 3.5, "mean_absolute_difference_in_changes_between_members_as_percent_of_their_mean_size": 3.9}, "LC-ωPBE-D3(BJ) against ωB97M-V": {"on_each_member's_sign": {"agree": 3, "disagree": 0}, "on_each_pair's_order": {"agree": 3, "disagree": 0}, "mean_difference": -1.23, "mean_absolute_difference_as_percent_of_the_mean_size": 0.3, "mean_absolute_difference_in_changes_between_members_as_percent_of_their_mean_size": 4.5}, "ωB97M-V in C-PCM against ωB97M-V": {"on_each_member's_sign": {"agree": 3, "disagree": 0}, "on_each_pair's_order": {"agree": 3, "disagree": 0}, "mean_difference": 6.27, "mean_absolute_difference_as_percent_of_the_mean_size": 1.7, "mean_absolute_difference_in_changes_between_members_as_percent_of_their_mean_size": 4.9}, "CCSD(T) against ωB97M-V": {"on_each_member's_sign": {"agree": 2, "disagree": 0}, "on_each_pair's_order": {"agree": 1, "disagree": 0}, "mean_difference": -3.9, "mean_absolute_difference_as_percent_of_the_mean_size": 1.0, "mean_absolute_difference_in_changes_between_members_as_percent_of_their_mean_size": 19.7}}}]}